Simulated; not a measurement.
{"formula": "YCo3GeB", "space_group": "P6/mmm", "property": "plasma frequency and Fermi velocity", "method": {"name": "r²SCAN", "program": "The DFT code and BoltzTraP2 26.3.1", "known_error": "In our tests on 28 metals, its plasma frequencies missed the measured ones by 13% in the median and were mostly too high, most of all in the magnets Fe and FeSn, at 1.7 and 2.6 times the measured."}, "notes": ["BoltzTraP2 interpolated the bands from 148 irreducible k-points. The sums over the Fermi surface are at 300 K, without spin–orbit coupling. The plasma frequency is Drude's, unscreened. All electrons are taken to have one mean free path λ, which isn't calculated. Correlations that make electrons heavier are left out.", "These are the figures of the magnetic order that is given, and can change much with that order.", "The remaining notes are on the crystal's structure and ground state.", "r²SCAN puts the magnetic metals Cr, Fe and Co too low in energy beside many of their compounds, so one that has been made can seem unstable, most of all where that element is among its competing phases."], "caution": "The crystal's structure or ground state is in some doubt; see the notes after the results.", "structure": {"cell": {"a": 5.151, "c": 6.495}, "sites": [["Y", "1a", 0, 0, 0], ["Y", "1b", 0, 0, 0.5], ["Co", "6i", 0.5, 0, 0.2906], ["Ge", "2c", "1/3", "2/3", 0], ["B", "2d", "1/3", "2/3", 0.5]], "relaxed_in": "r²SCAN", "starting_structure": "a calculated one, made by putting other elements into a structure from the Materials Project or the Crystallography Open Database and relaxing it with the learned potential PET-OMat"}, "values": {"plasma_frequency_eV": 2.28, "rms_fermi_velocity_1e5_m_per_s": 2.73, "resistivity_times_mean_free_path_1e-16_ohm_m2": 29.8, "lowest_plasma_frequency_eV": 1.84, "highest_plasma_frequency_eV": 2.96, "resistivity_times_mean_free_path_along_best_axis_1e-16_ohm_m2": 18.8, "resistivity_times_mean_free_path_along_worst_axis_1e-16_ohm_m2": 42.2}, "ground_state": {"method": "r²SCAN", "program": "dft", "energy_above_hull_meV_per_atom": 26, "magnetic_order": "antiferromagnetic", "kind_of_order_is_decided_in_this_method": false}, "notes_on_the_results": {"notes": ["The plasma frequency is 1.84 eV in the ab plane and 2.96 along c, with a root mean square of 2.28. On their own k-mesh, these sums have 0.33 states per eV and atom at the Fermi level.", "The resistivity times λ is 42.2 × 10⁻¹⁶ Ω m² in the ab plane and 18.8 along c, with a harmonic mean of 29.8.", "The remaining notes are on the crystal's structure and ground state.", "The magnetic order is undecided, since the lowest states are too close to rank with confidence. DFT often gives a metal weak moments that the real one lacks, so this one's may not be real."]}, "run_times": {"this_property": ["r²SCAN single point with band energies, 7 runs (24 atoms, 400 k-points, spin-polarised): from 46 s (bands at 63 k-points) to 1.8 min (bands at 160 k-points) on 16 vCPUs (AMD EPYC), summing to 8.7 min.", "BoltzTraP2, band interpolation and Boltzmann transport, 3 runs (24 atoms, 34 bands): from 6 s (36 irreducible k-points) to 7 s (148 irreducible k-points) on 4 vCPUs (AMD EPYC), summing to 20 s.", "Together these used 2.3 vCPU-hours."]}}